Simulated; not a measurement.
{"formula": "Rb2CrI6", "space_group": "Fm-3m", "property": "band gap", "method": {"name": "HSE06, without phonons or spin–orbit coupling", "program": "dft", "known_error": "In our tests HSE06 left no gap in two magnets that are measured to have one of about 1 eV or more."}, "notes": ["The calculation keeps the crystal's symmetry, so it could miss a gap that needs orbitals or charges to order, or atoms to pair.", "The remaining notes are on the crystal's structure and ground state.", "r²SCAN+U+rVV10 can choose the wrong magnetic order, or give one to a crystal that really has none."], "caution": "The crystal's structure or ground state is in some doubt; see the notes after the results.", "structure": {"cell": {"a": 11.159}, "sites": [["Rb", "8c", 0.25, 0.25, 0.25], ["Cr", "4a", 0, 0, 0], ["I", "24e", 0.2444, 0, 0]], "relaxed_in": "r²SCAN+U+rVV10 (U = 1 eV on Cr)", "starting_structure": "a calculated one from the Alexandria database"}, "values": {"band_gap_eV": 0.0, "sizes_of_the_largest_moments_within_atomic_spheres_μB": {"Cr": 3.14}}, "ground_state": {"method": "r²SCAN+U+rVV10", "program": "dft", "energy_above_hull_meV_per_atom": 42, "band_gap_eV": 0.0, "band_gap_with_spin_orbit_eV": 0.0, "magnetic_order": "antiferromagnetic"}, "notes_on_the_results": {"notes": ["The remaining notes are on the crystal's structure and ground state.", "The crystal comes out as a metal with its U, which suits insulators: a U favours moments, and an order of charges or orbitals that would open a gap can be missed.", "Spin–orbit coupling takes the ground state's density of states at the Fermi level from 0.69 to 0.86 per eV per atom. So large a change may come from a sharp peak, and is then unreliable."]}, "run_times": {"this_property": ["HSE06 single point with band energies, 2 runs (18 atoms, 25 k-points, bands at 8 k-points, spin-polarised): 2.3 to 3.4 min each on 32 vCPUs (Intel Xeon).", "PBEsol+U single point, 6 runs (18 atoms, 4 k-points, spin-polarised): 14 to 23 s each on 4 vCPUs (Intel Xeon), summing to 2.0 min.", "PBEsol+U search for the lowest filling of the orbitals (18 atoms, 4 k-points, spin-polarised, light settings): 19 s on 4 vCPUs (Intel Xeon).", "Together these used 3.2 vCPU-hours."]}}